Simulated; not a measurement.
{"formula": "SrPaUS6", "space_group": "P-31c", "property": "orbital make-up of the electronic states", "method": {"name": "r²SCAN+rVV10, with Löwdin's projections of the states", "program": "our DFT code", "known_error": "In our tests on 61 crystals, our DFT code and VASP agreed within 0.05 eV on a centre and 1 point on a share nine times in ten, but another choice of orbitals often changes a share by 10 to 60% of itself, and typically moves a centre by 0.1 eV, or by 0.3 for an early metal's d and 0.7 for a metal's p."}, "notes": ["Our DFT code projects the states on free atoms' orbitals, made orthogonal by Löwdin's method, and our own script averages over energy, so counts and shares are approximate.", "A shell's centre is the mean energy of the middle 80% of its filled states, over all its element's atoms, and its marks are the means around their 10% and 90% points. Its count includes its share of the bonds, so a formally empty shell has one too.", "In reality the 5f states of Pa and U are much changed by spin–orbit coupling and by correlation, which are left out, so their figures are only a rough guide.", "The shares of the highest filled and the lowest empty state are means over any states that are degenerate with them. Those within 0.3 eV can differ, since a flatter band nearby can outweigh that state.", "The rest of the states lies in shells that aren't named, such as most elements' outer s, or in no orbital, as between the atoms. Most metals' empty p shells aren't projected on, so their neighbours' counts and shares take in part of that weight.", "The empty d shell of Sr is projected on for the shares, and not for the counts.", "The d shells of Sr, Pa and U are wide enough to take in part of the neighbours' states, so their weight in the filled states can be too high.", "The remaining notes are on the crystal's structure and ground state.", "Few compounds of Pa have been made, so a missing competing phase is likelier than usual.", "A partly filled 5f shell has several states in r²SCAN, and a calculation can end in one that is up to 0.1 eV per atom above the lowest, with another gap and another ranking of the magnetic orders.", "The ground state's moments on uranium are the spins alone, without the orbital moments that spin–orbit coupling brings. The real moments on uranium, and their order, may be quite different, or they may vanish.", "r²SCAN puts the filled 5f levels of uranium too high and the empty ones too low, so the real gap may be much wider than r²SCAN's.", "With spin–orbit coupling a gap in r²SCAN+rVV10 is usually too narrow, so it needn't be nearer the real one than the gap without.", "r²SCAN+rVV10 can choose the wrong magnetic order, or give one to a crystal that really has none."], "caution": "The crystal's structure or ground state is in some doubt; see the notes after the results.", "structure": {"cell": {"a": 6.921, "c": 12.209}, "sites": [["Sr", "2b", 0, 0, 0], ["Pa", "2c", "1/3", "2/3", 0.25], ["U", "2d", "2/3", "1/3", 0.25], ["S", "12i", 0.0028, 0.3704, 0.6319]], "relaxed_in": "r²SCAN+rVV10", "starting_structure": "a calculated one from the Alexandria database"}, "values": {"filled_shells": {"Pa 6d": {"electrons_per_atom": 2.7, "centre_eV": null, "lower_mark_eV": null, "upper_mark_eV": -1.6}, "Pa 5f": {"electrons_per_atom": 1.6, "centre_eV": -1.44, "lower_mark_eV": -3.6, "upper_mark_eV": -0.8}, "U 6d": {"electrons_per_atom": 2.6, "centre_eV": null, "lower_mark_eV": null, "upper_mark_eV": -1.6}, "U 5f": {"electrons_per_atom": 2.8, "centre_eV": -0.91, "lower_mark_eV": -2.2, "upper_mark_eV": 0.0}, "S 3p": {"electrons_per_atom": 4.5, "centre_eV": -1.96, "lower_mark_eV": -3.2, "upper_mark_eV": -0.9}}, "shares_within_0.3_eV_of_the_valence_band_top_percent": {"U 5f": 95, "S 3p": 4}, "shares_within_0.3_eV_of_the_conduction_band_bottom_percent": {"U 5f": 59, "Pa 5f": 22, "S 3p": 9, "Pa 6d": 4, "U 6d": 1, "Sr 4d": 1, "the rest": 3}, "shares_of_the_highest_filled_state_percent": {"U 5f": 88, "S 3p": 11, "the rest": 1}, "shares_of_the_lowest_empty_state_percent": {"U 5f": 59, "Pa 5f": 24, "S 3p": 6, "Pa 6d": 4, "Sr 4d": 2, "U 6d": 2, "the rest": 2}, "other_spins_edge_below_the_valence_band_top_eV": 0.55, "other_spins_edge_above_the_conduction_band_bottom_eV": 0.45, "top_and_bottom_have_opposite_spins": false}, "ground_state": {"method": "r²SCAN+rVV10", "program": "our DFT code", "energy_above_hull_meV_per_atom": 45, "magnetic_order": "ferromagnetic", "kind_of_order_is_decided_in_this_method": false}, "notes_on_the_results": {"notes": ["Part of Pa 6d lies far down, among the s bands, which pull its lower mark down to −11.8 eV, and can pull its centre too, which comes out at −4.24 eV, so neither is given as a value.", "Part of U 6d lies far down, among the s bands, which pull its lower mark down to −11.8 eV, and can pull its centre too, which comes out at −4.27 eV, so neither is given as a value.", "Energies are from the valence-band top, and states are counted down to −12 eV, or −17 for Pa 6d, U 6d and S 3p. A shell may have gaps between its marks, so its centre is a mean and needn't be a level. Weight in a distant band can pull a mark far out, and the centre too.", "The remaining notes are on the crystal's structure and ground state.", "The magnetic order is undecided, since the lowest states are too close to rank with confidence."]}, "run_times": {"this_property": ["Our DFT code, r²SCAN+rVV10 single point with density of states, 2 runs (18 atoms, 75 k-points, 500-point k-mesh for the density of states, spin-polarised): 34 to 91 s each on 16 vCPUs.", "Of these, the runs added for the analysis of the shells (methods run: r²SCAN+rVV10) used 9.1 vCPU-minutes.", "Of these, the runs added for the analysis of the band edges (methods run: r²SCAN+rVV10) used 24 vCPU-minutes.", "A calculation may also rest on runs that weren't added for it."]}}